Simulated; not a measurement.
{"formula": "RbTl2I3", "space_group": "I4/mmm", "property": "band gap", "method": {"name": "HSE06, without phonons or spin–orbit coupling, but for the values that name the coupling", "program": "dft", "known_error": "In our tests on ten halides of Tl or Pb, HSE06 without spin–orbit coupling missed the measured gap by 0.3 eV on average, either way."}, "notes": ["HSE06's band edges were sought on its k-mesh, at points where the ground state's bands lie at or near their edges, and where its own levels pointed to a narrower gap. So a place that symmetry doesn't fix is usually taken from those bands, and is only rough.", "The change that spin–orbit coupling makes to the gap is from HSE06 made self-consistent with it.", "In our tests on five halides of Tl or Pb, HSE06's gap with the coupling was 0.4 to 1.0 eV narrower than the measured one.", "Coordinates of k are in the reciprocal axes of the conventional cell."], "structure": {"cell": {"a": 4.996, "c": 21.206}, "sites": [["Rb", "2a", 0, 0, 0], ["Tl", "4e", 0, 0, 0.3331], ["I", "2b", 0, 0, 0.5], ["I", "4e", 0, 0, 0.1702]], "relaxed_in": "r²SCAN+rVV10", "starting_structure": "a calculated one, made by putting other elements into a structure from the Materials Project or the Crystallography Open Database and relaxing it with the learned potential PET-OMat"}, "values": {"band_gap_eV": 3.15, "gap_type": "indirect, but nearly direct", "valence_top_at": "near k = (0.46, 0, 0.9)", "conduction_bottom_at": "zone-boundary point k = (0.5, 0, 0.5)", "least_direct_gap_eV": 3.17, "least_direct_gap_at": "zone-boundary point k = (0.5, 0, 0.5)", "band_gap_with_spin_orbit_eV": 2.75, "gap_type_with_spin_orbit": "direct, or nearly so", "least_direct_gap_with_spin_orbit_eV": 2.75}, "ground_state": {"method": "r²SCAN+rVV10", "program": "dft", "energy_above_hull_meV_per_atom": 20, "band_gap_eV": 2.79, "band_gap_with_spin_orbit_eV": 2.4, "magnetic_order": "none"}, "notes_on_the_results": {"notes": ["At their nearest, the two edges' k-points lie 0.13 Å⁻¹ apart."]}, "run_times": {"this_property": ["HSE06 single point with band energies, 2 runs (6 atoms): 12 s (25 k-points, bands at 3 k-points) and 17 s (75 k-points, bands at 2 k-points) on 16 vCPUs (AMD EPYC).", "HSE06+SOC single point with band energies (6 atoms, 25 k-points, bands at 3 k-points): 53 s on 16 vCPUs (AMD EPYC).", "Together these used 22 vCPU-minutes."]}}